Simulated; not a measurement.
{"formula": "La6FeAg2", "space_group": "P2_1/c", "property": "relaxed structure and formation energy", "method": {"name": "r²SCAN", "program": "dft", "known_error": "On alloys and other crystals with few anions or none in our tests, it missed measured formation enthalpies by 0.05 eV per atom and volumes by 1.5% on average. Its competing phases and elements may have used any of our builds. Put on one zero, their energies agreed within 0.13 meV per atom in nine of ten, but about one magnetic run in fifty ended in another state."}, "notes": ["A learned potential took the relaxation's first steps, and DFT finished it. No distortion of lower symmetry was looked for, except any that an order of spins or orbitals brings, so the crystal may be unstable against one.", "The hull is built from a list of measured and predicted phases of these elements, in the same method. Most of those were relaxed by a learned potential and then loosely by DFT, which in a few left the potential's cell as it was.", "In our tests the cohesive energies of 22 transition metals missed by 0.4 eV per atom on average, and a compound carries its elements' errors in proportion.", "The states at the Fermi level are averaged over about 0.1 eV.", "A label such as La1 counts that element's sites, in the structure's order.", "The formation energy is relative to double hcp La, ferromagnetic bcc Fe and fcc Ag.", "Our list of phases has no other structure of this formula, so none was compared.", "r²SCAN puts the magnetic metals Cr, Fe and Co too low in energy beside many of their compounds, so one that has been made can seem unstable, most of all where that element is among its competing phases. In our tests, the formation energies of CoSb, Co₂P, Zr₂Co, HfCo₂, FeGe, FeSi and Cr₃Si lay about 0.1 to 0.2 eV per atom above measured ones, but those of Pt's alloys with Cr or Fe (CrPt₃, FePt, FePt₃ and Fe₃Pt) lay about as far below."], "structure": {"cell": {"a": 7.197, "b": 7.495, "c": 12.562, "beta": 123.41}, "sites": [["La", "4e", 0.1447, 0.0123, 0.248], ["La", "4e", 0.2511, 0.7045, 0.0528], ["La", "4e", 0.3359, 0.1993, 0.047], ["Fe", "2a", 0, 0, 0], ["Ag", "4e", 0.2908, 0.0729, 0.7592]], "relaxed_in": "r²SCAN", "before_relaxation": {"source": "a calculated one from the Alexandria database", "space_group": "P2_1/c", "cell": {"a": 7.158, "b": 7.549, "c": 12.574, "beta": 123.26}, "sites": [["La", "4e", 0.1444, 0.013, 0.248], ["La", "4e", 0.2415, 0.7006, 0.0501], ["La", "4e", 0.3474, 0.1958, 0.0476], ["Fe", "2a", 0, 0, 0], ["Ag", "4e", 0.2952, 0.0816, 0.7575]]}}, "values": {"formation_energy_eV_per_atom": -0.024, "energy_above_hull_meV_per_atom": 97, "cohesive_energy_eV_per_atom": 3.8, "band_gap_eV": 0.0, "states_at_fermi_level_per_eV_per_atom": 1.07, "unenhanced_sommerfeld_coefficient_mJ_per_K2_per_mol_of_atoms": 2.53, "density_g_per_cm3": 6.49, "volume_Å3_per_atom": 31.43, "magnetic_order": "none", "dimensions_of_bonding": 3, "is_polar": false, "nearest_neighbours_Å": {"La–Fe": 2.62, "La–Ag": 3.15}, "neighbours": {"La1": "1 Fe at 2.69 Å, 2 Ag at 3.15 and 3.26 Å and 8 La at 3.74 to 3.94 Å", "La2": "1 Fe at 2.70 Å, 3 Ag (1 at 3.21, 1 at 3.26 and 1 at 3.84 Å) and 8 La at 3.74 to 3.91 Å", "La3": "1 Fe at 2.62 Å, 3 Ag (1 at 3.18, 1 at 3.33 and 1 at 3.57 Å) and 8 La at 3.75 to 3.94 Å", "Fe": "6 La (2 at 2.62, 2 at 2.69 and 2 at 2.70 Å) [octahedron]", "Ag": "8 La at 3.15 to 3.84 Å"}, "lowest_mixture_of_other_formulas": [{"formula": "La2Ag", "space_group": "Pnma", "share_of_atoms": 0.667, "formation_energy_eV_per_atom": -0.181, "structure_is_by_analogy": true}, {"formula": "La", "share_of_atoms": 0.222}, {"formula": "Fe", "share_of_atoms": 0.111}], "energy_above_that_mixture_meV_per_atom": 97}, "notes_on_the_results": {"notes": ["No lower state came from starting with parallel or opposed spins. The first, coarse run had moments, which died in the relaxation."]}, "run_times": {"relaxation_and_ground_state": ["The learned potential PET-OMat, first guess at the structure, which DFT may not use (18 atoms): 7 s on 4 vCPUs (Intel Xeon).", "r²SCAN single point (18 atoms, 24 k-points, spin-polarised): 2.5 min on 4 vCPUs (Intel Xeon).", "r²SCAN single point, 36 runs: from 8 s (18 atoms, 64 k-points, light settings) to 6.9 min (36 atoms, 36 k-points, spin-polarised, light settings) on 16 vCPUs, summing to 60 min.", "r²SCAN relaxation, 8 runs (18 atoms, spin-polarised): from 2.5 min (75 k-points, 11 steps) to 16 min (75 k-points, 10 steps) on 16 vCPUs, summing to 79 min.", "r²SCAN single point with band energies (18 atoms, 90 k-points, bands at 154 k-points): 68 s on 16 vCPUs (Intel Xeon).", "Together these used 38 vCPU-hours."]}}